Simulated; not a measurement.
{"formula": "AgMnSnS4", "space_group": "Imma", "property": "Bader charges", "method": {"name": "r²SCAN, with Bader's analysis of the density", "program": "our DFT code", "known_error": "In our tests on over 100 crystals, our DFT code's and VASP's mean charges of an element differed by 0.01 e in the median, and by about 0.3 e at most, in perchlorates, where our DFT code's match a calculation with all the electrons."}, "notes": ["A Bader charge is not an oxidation state: in a salt it's usually smaller, and in an alloy it also counts how the atoms share the space.", "Our own script averages the atoms' charges, and gives any maximum of the density on a bond between two like atoms of a non-metal or metalloid to those atoms.", "The values leave out spin–orbit coupling.", "The remaining notes are on the crystal's structure and ground state.", "r²SCAN can choose the wrong magnetic order, or give one to a crystal that really has none."], "caution": "The crystal's structure or ground state is in some doubt; see the notes after the results.", "values": {"mean_charges_e": {"Ag": 0.47, "Mn": 1.35, "Sn": 1.7, "S": -0.88}, "mean_basin_volumes_Å3": {"Ag": 21.6, "Mn": 10.6, "Sn": 14.8, "S": 25.0}}, "structure": {"cell": {"a": 7.153, "b": 7.399, "c": 11.099}, "sites": [["Ag", "4e", 0, 0.25, 0.6473], ["Mn", "4c", 0.25, 0.25, 0.25], ["Sn", "4a", 0, 0, 0], ["S", "8h", 0, 0.0335, 0.2354], ["S", "8i", 0.244, 0.25, 0.0084]], "relaxed_in": "r²SCAN", "starting_structure": "a calculated one from the Alexandria database"}, "ground_state": {"method": "r²SCAN", "program": "our DFT code", "energy_above_hull_meV_per_atom": 0, "magnetic_order": "antiferromagnetic"}, "notes_on_the_results": {"notes": ["The remaining notes are on the crystal's structure and ground state.", "Calculated moments can open a gap as narrow as this crystal's in one that is really a metal, as r²SCAN's do in TaSe₂, though a real gap may also be wider."]}, "run_times": {"this_property": ["Our DFT code, r²SCAN single point with Bader charges (14 atoms, 128 k-points, spin-polarised): 31 s on 16 vCPUs (AMD EPYC)."]}}